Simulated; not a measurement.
{"formula": "C6H2N6O2", "space_group": "P2_1/c", "property": "band gap under pressure", "method": {"name": "r²SCAN+rVV10, from cells of slightly less and more volume with the shape and atoms relaxed, at 0 K", "program": "dft", "known_error": "In our tests of r²SCAN on nine mostly stiff crystals without moments, the gap's dE/d ln V was on average 1.0 eV from the measured one and its dE/dP 7 meV per GPa, though a soft crystal's error per GPa can be many times that."}, "notes": ["Its molecules, chains or layers are only weakly bound to one another, so the modulus, and any slope per GPa, is rough.", "The remaining notes are on the crystal's structure and ground state.", "In a crystal of molecules, the gap in r²SCAN+rVV10 was typically 35 to 45% narrower than by G₀W₀ in our tests."], "caution": "Some of these results are doubtful; see the notes after them.", "values": {"gap_slope_with_pressure_meV_per_GPa": -7.2, "gap_slope_with_log_volume_eV": 0.16, "least_direct_gap_slope_with_log_volume_eV": 0.14, "hydrostatic_bulk_modulus_GPa": 22.2}, "structure": {"cell": {"a": 6.461, "b": 5.569, "c": 9.142, "beta": 99.8}, "sites": [["C", "4e", 0.0697, 0.1832, 0.1259], ["C", "4e", 0.1331, 0.6908, 0.475], ["C", "4e", 0.1955, 0.5197, 0.587], ["H", "4e", 0.4275, 0.1411, 0.3825], ["O", "4e", 0.1289, 0.1788, 0.728], ["N", "4e", 0.2894, 0.6515, 0.9776], ["N", "4e", 0.3887, 0.5738, 0.6555], ["N", "4e", 0.4346, 0.7323, 0.086]], "relaxed_in": "r²SCAN+rVV10", "starting_structure": "a measured one from the Crystallography Open Database"}, "ground_state": {"method": "r²SCAN+rVV10", "program": "dft", "energy_above_hull_meV_per_atom": 353, "band_gap_eV": 2.8, "magnetic_order": "none"}, "notes_on_the_results": {"notes": ["With 2% less and more volume (steps of 0.02 in ln V), and the shape and atoms relaxed, the pressure changes by +0.48 and −0.40 GPa, which is a bulk modulus of 22.2 GPa. Each 1% of volume changes a by 0.05%, b by 0.26% and c by 0.72%, and the angles too.", "The r²SCAN+rVV10 gap changes by −3 meV when squeezed and by +3 meV when stretched, so dE/d ln V is 0.16 eV and dE/dP is −7.2 meV per GPa.", "The least direct gap changes by −3 meV when squeezed and by +2 meV when stretched, so its dE/d ln V is 0.14 eV and its dE/dP is −6.2 meV per GPa.", "A slope of under 1 eV in the volume is within the method's error, so even its sign is unsure."]}, "run_times": {"this_property": ["r²SCAN+rVV10 relaxation in a fixed cell, 9 runs (32 atoms, 120 k-points): from 16 s (4 steps) to 52 s (8 steps) on 16 vCPUs (Intel Xeon), summing to 4.3 min.", "r²SCAN+rVV10 single point with band energies, 3 runs (32 atoms, 36 k-points, bands at 48 k-points): 8 to 18 s each on 16 vCPUs (Intel Xeon), summing to 37 s.", "Together these used 79 vCPU-minutes."]}}